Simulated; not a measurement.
{"formula": "Nd2Mo4O15", "space_group": "P-1", "property": "Bader charges", "method": {"name": "r²SCAN, with Bader's analysis of the density", "program": "our DFT code", "known_error": "In our tests on ten compounds of lanthanides with 4f in the core, our DFT code's charge on the lanthanide was 0.03 to 0.08 e higher than VASP's, and no other element's differed by more."}, "notes": ["Sites are numbered by element in the order of the structure's list, and are given only where an element's atoms differ by 0.05 e or more.", "A Bader charge is not an oxidation state: in a salt it's usually smaller, and in an alloy it also counts how the atoms share the space.", "Our own script averages the atoms' charges, and gives any maximum of the density on a bond between two like atoms of a non-metal or metalloid to those atoms.", "The remaining notes are on the crystal's structure and ground state.", "Nd is calculated as trivalent, with its 4f electrons held in the core, so their moment and levels are left out. Its PAW file is pslibrary's, regenerated with an added f projector that was set by agreement with VASP.", "The gap in r²SCAN is usually too narrow, but the 4f levels that are left out, above all Pr's and Tb's, can really lie inside a wide gap, and make the real one narrower still."], "values": {"mean_charges_e": {"Nd": 2.36, "Mo": 2.78, "O": -1.06}, "charges_of_unlike_sites_e": {"Mo1": 2.75, "Mo2": 2.75, "Mo3": 2.88, "Mo4": 2.76, "Mo5": 2.77, "Mo6": 2.78, "O1": -1.04, "O2": -1.09, "O3": -1.14, "O4": -1.08, "O5": -0.92, "O6": -1.07, "O7": -0.92, "O8": -1.04, "O9": -1.08, "O10": -1.04, "O11": -1.05, "O12": -1.05, "O13": -1.05, "O14": -1.06, "O15": -1.0, "O16": -1.06, "O17": -1.03, "O18": -1.03, "O19": -1.13, "O20": -1.14, "O21": -1.04, "O22": -1.14, "O23": -1.09}, "mean_basin_volumes_Å3": {"Nd": 16.3, "Mo": 10.6, "O": 16.6}}, "structure": {"cell": {"a": 9.526, "b": 11.062, "c": 11.606, "alpha": 104.23, "beta": 109.79, "gamma": 108.84}, "sites": [["Nd", "2i", 0.2178, 0.5574, 0.5916], ["Nd", "2i", 0.2328, 0.7212, 0.174], ["Nd", "2i", 0.3332, 0.1581, 0.7989], ["Mo", "2i", 0.0667, 0.3673, 0.2043], ["Mo", "2i", 0.0846, 0.81, 0.4466], ["Mo", "2i", 0.091, 0.0341, 0.1815], ["Mo", "2i", 0.2675, 0.4811, 0.922], ["Mo", "2i", 0.4152, 0.2756, 0.5184], ["Mo", "2i", 0.4688, 0.0657, 0.1312], ["O", "1a", 0, 0, 0], ["O", "2i", 0.0306, 0.4322, 0.3418], ["O", "2i", 0.0347, 0.6598, 0.487], ["O", "2i", 0.0585, 0.4232, 0.8922], ["O", "2i", 0.0872, 1.0016, 0.7994], ["O", "2i", 0.1013, 0.2004, 0.6671], ["O", "2i", 0.1112, 0.8826, 0.1675], ["O", "2i", 0.117, 0.7114, 0.9458], ["O", "2i", 0.1467, 0.2442, 0.2242], ["O", "2i", 0.1858, 0.9621, 0.5917], ["O", "2i", 0.2173, 0.5072, 0.2014], ["O", "2i", 0.2234, 0.8074, 0.3786], ["O", "2i", 0.2481, 0.12, 0.3795], ["O", "2i", 0.2883, 0.5131, 0.7861], ["O", "2i", 0.3259, 0.1134, 0.1678], ["O", "2i", 0.3342, 0.3552, 0.9489], ["O", "2i", 0.3398, 0.789, 0.7586], ["O", "2i", 0.3429, 0.4006, 0.5487], ["O", "2i", 0.3855, 0.6419, 0.0666], ["O", "2i", 0.4037, 0.0513, 0.9592], ["O", "2i", 0.4189, 0.6648, 0.5196], ["O", "2i", 0.4491, 0.9249, 0.1881], ["O", "2i", 0.474, 0.232, 0.6593]], "relaxed_in": "r²SCAN", "starting_structure": "a measured one from the Crystallography Open Database"}, "ground_state": {"method": "r²SCAN", "program": "our DFT code", "energy_above_hull_meV_per_atom": 0, "magnetic_order_without_4f_moments": "none"}, "notes_on_the_results": {"notes": ["The basins leave out 3% of the cell, where the density is under 0.001 electrons per bohr³.", "The remaining notes are on the crystal's structure and ground state.", "Another structure of this formula, a measured one (COD 2228589) in space group P-1 too but with its atoms arranged differently, lies 11 meV per atom above the crystal."]}, "run_times": {"this_property": ["Our DFT code, r²SCAN single point with Bader charges (63 atoms, 45 k-points): 84 s on 16 vCPUs (AMD EPYC)."]}}